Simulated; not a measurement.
{"formula": "K2CdAu4S4", "space_group": "Ibam", "property": "dielectric response", "method": {"name": "r²SCAN perturbation theory, at 0 K", "program": "dft", "known_error": "In our tests against measurements, in r²SCAN, electronic permittivities over 5, in transition metals' compounds, were typically 16% too high (12 crystals), and static ones under 20 in those compounds were 13% off (10, mostly measured at room temperature)."}, "notes": ["The indices and the reflectance, at normal incidence, hold well below the gap and above the vibrations, and the polarisability is by Clausius and Mossotti's relation. A single permittivity is a mean over directions, and the single index and the reflectance follow from the mean electronic permittivity. The principal indices are listed lowest first, and the birefringence is their spread.", "Tensors have x along a and y in the plane of a and b, and a Born tensor is that of the atom at its site's listed position, with a row for each direction of the field. An element's sites are numbered in the structure's order.", "The listed frequencies are harmonic, at Γ and transverse, with each degenerate set given once. Stability away from Γ wasn't calculated.", "The values leave out spin–orbit coupling.", "The remaining notes are on the crystal's structure and ground state.", "The gap in r²SCAN is typically 20 to 30% too narrow, by our tests.", "With spin–orbit coupling a gap in r²SCAN is usually too narrow, so it needn't be nearer the real one than the gap without."], "caution": "Some of these results are doubtful; see the notes after them.", "structure": {"cell": {"a": 7.027, "b": 10.628, "c": 14.737}, "sites": [["K", "8j", 0.1632, 0.152, 0], ["Cd", "4a", 0, 0, 0.25], ["Au", "8e", 0.25, 0.25, 0.25], ["Au", "8i", 0, 0.5, 0.1363], ["S", "16k", 0.2177, 0.1117, 0.3703]], "relaxed_in": "r²SCAN", "starting_structure": "a measured one from the Crystallography Open Database"}, "values": {"static_permittivity": 9.3, "electronic_permittivity": 5.33, "ionic_permittivity": 3.98, "refractive_index": 2.31, "principal_refractive_indices": [2.125, 2.367, 2.42], "birefringence": 0.296, "reflectance_below_the_gap": 0.156, "electronic_polarisability_Å3_per_formula_unit": 38.8, "static_permittivity_tensor": [[9.52, 0, 0], [0, 10.3, 0], [0, 0, 8.1]], "electronic_permittivity_tensor": [[5.86, 0, 0], [0, 5.6, 0], [0, 0, 4.51]], "born_charges_e": [{"site": "K", "mean": 1.39, "tensor": [[1.18, -0.07, 0], [-0.03, 1.27, 0], [0, 0, 1.73]]}, {"site": "Cd", "mean": 2.09, "tensor": [[2.91, 0, 0], [0, 2.16, 0], [0, 0, 1.21]]}, {"site": "Au1", "mean": 0.1, "tensor": [[-0.21, -0.19, 0], [-0.13, 0.23, -0.85], [-0.06, -0.55, 0.29]]}, {"site": "Au2", "mean": 0.13, "tensor": [[0.63, -0.72, 0], [-0.74, 0.11, 0], [0, 0, -0.34]]}, {"site": "S", "mean": -1.34, "tensor": [[-1.53, 0.02, -0.3], [0.04, -1.34, 0.1], [0.06, 0.03, -1.14]]}], "infrared_active_frequencies_cm-1": [26, 30, 41, 41, 42, 43, 47, 53, 68, 75, 75, 82, 84, 85, 92, 95, 110, 112, 114, 204, 223, 226, 310, 312, 315, 349, 352, 352], "permittivity_that_each_adds": [0.16, 0.28, 0.33, 0.04, 0.02, 0.09, 0.21, 0.03, 0.17, 0.26, 0.0, 0.13, 0.01, 0.4, 0.27, 0.16, 0.15, 0.56, 0.0, 0.21, 0.17, 0.07, 0.0, 0.05, 0.05, 0.06, 0.02, 0.07], "other_optical_frequencies_cm-1": [26, 32, 35, 42, 43, 50, 51, 53, 53, 64, 72, 77, 78, 82, 94, 102, 103, 104, 110, 127, 188, 208, 220, 222, 226, 296, 301, 309, 311, 318, 345, 350, 353, 353, 353], "highest_polar_longitudinal_frequency_cm-1": 359}, "ground_state": {"method": "r²SCAN", "program": "dft", "energy_above_hull_meV_per_atom": 0, "magnetic_order": "none"}, "notes_on_the_results": {"notes": ["The k-mesh may be coarse for the vibrations. It wasn't refined further, since a small error in their forces would change the static permittivity by under 4%.", "Of the 3.98 that the ions add to the mean permittivity, 0.56 comes from the vibration at 112 cm⁻¹ (kinetic energy 76% K and 19% Cd), 0.40 from that at 85 cm⁻¹ (50% Au, 31% K and 16% Cd) and 0.33 from that at 41 cm⁻¹ (62% Au, 24% Cd and 12% S). The lowest vibration that adds 0.1 or more is at 26 cm⁻¹ (88% Au), and adds 0.16. The polar vibrations' mean frequency, weighted by what each adds and taken over inverse squares, is 57 cm⁻¹.", "The lowest optical vibration's kinetic energy is 88% Au, and the highest one's 100% S.", "The structure's symmetry forbids piezoelectricity.", "The remaining notes are on the crystal's structure and ground state.", "The ground state's band edges weren't searched for again with spin–orbit coupling, so its gap with that may be too wide."]}, "run_times": {"this_property": ["r²SCAN DFPT Γ-point phonons, permittivity and Born charges with their ground state (22 atoms, 32 k-points, further k-points of its own for the field's response): 3.5 min on 16 vCPUs (Intel Xeon)."]}}